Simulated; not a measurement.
{"material": "amorphous SiO₂/largely crystalline HfO₂ with an oxide layer of 75% Ba and 25% Dy", "family": "dipole layers between amorphous silica and largely crystalline hafnia", "design": {"dopant": "Ba", "codopant": "Dy", "share": 25}, "added_cations_1e14_per_cm2": {"Ba": 5.44, "Dy": 1.81}, "method": "Learned potentials made this structure. NEP89 quenched the two films, and PET-MAD relaxed them, and then, with every mass set to 25 u, melted the middle of the stack at 5000 K, held it at 3200 K for 4.5 ps, cooled it to 1400 K in 9 ps and then to 100 K, and relaxed it. r²SCAN in our DFT code at 500 eV (PAW, Γ point, dipole correction) then relaxed it for up to 12 steps, towards 0.12 eV/Å. Atoms tagged 0 stayed where the potentials put them, and those tagged 2 moved as one body. The undoped stacks' and crystalline oxides' values were calculated beforehand in our DFT code, with the same PAW files. A threshold shift is the vacuum step of a blank, which is the same stack with a layer of HfO₂, less this stack's. The learned potential is poor for open 4f shells, so it melted Y in place of Dy, and only the DFT relaxation tells the two apart. There Dy is trivalent, with its 4f electrons held in the core, so their levels are left out of the gap.", "check_against_measurements": "This method missed its check: for six elements, differences between mean shifts were 0.32 V off, where 0.25 was allowed and predicting no change gives 0.44. That supports a large change's direction, and not its size. The other quantities are unchecked. No measured shift was compared for Ba. Measured with Dy alone, in other stacks: about −0.25 V from a 1 nm cap, of which an unknown share reached the interface (Van Elshocht et al., Journal of Vacuum Science and Technology B 27, 209, 2009).", "limits": "There is no silicon channel, gate metal or fixed charge, and the layer was put at the interface by hand. The potentials have no explicit long-range electrostatics. PET-MAD's energies favour large dipoles more than r²SCAN's do, so it probably exaggerates differences between layers. The slab's free faces can set its gap. The melt's height is fixed by an assumed volume for each oxide, which the added thickness mostly repeats.", "note": "This is one small glass. Its step scatters from glass to glass by 0.6 to 1.2 V, depending on the layer, so only the mean of many is a prediction. A state's shares are as our DFT code divides it among the atoms, and another division would give other shares.", "caution": "Some of these results are doubtful; see the notes after them.", "zero_of_the_shifts": "The blank only adds HfO₂ to HfO₂, which should shift nothing, yet its vacuum step lies 0.26 ± 0.05 V from that of the stack with no layer, for an unknown cause. So the zero of these shifts is unsure by about that much, and those from the blank were mostly more negative than the measured ones.", "threshold_shift_of_all_cells_V": {"mean": -1.202, "standard_error": 0.08, "cells": 128, "mean_from_the_stack_with_no_layer": -0.937}, "r2SCAN": {"vacuum_step_hafnia_less_silica_eV": -0.431, "slab_gap_eV": 3.777, "highest_filled_state_shares": {"O": 0.94, "Si": 0.03, "Hf": 0.01, "Ba": 0.01, "Dy": 0.01}, "lowest_empty_state_shares": {"O": 0.51, "Si": 0.04, "Hf": 0.04, "Ba": 0.4, "Dy": 0.01}, "threshold_shift_V": -0.336, "largest_force_left_eV_per_angstrom": 0.099, "dopants": {"Ba": {"effective_coordination_number": 5.11, "oxygen_bond_angstrom": 2.671, "share_of_its_oxygens_on_Si": 0.43, "share_of_its_oxygens_on_Hf": 0.64}, "Dy": {"effective_coordination_number": 6.15, "oxygen_bond_angstrom": 2.277, "share_of_its_oxygens_on_Si": 0.38, "share_of_its_oxygens_on_Hf": 0.62}}, "Si_O_Si_bridges": 42, "oxygens_on_one_Si": 12, "O_O_bonds": 0}, "structure_from_the_learned_potentials": {"cell_angstrom": [10.5, 10.5, 30.0], "elements": "O Si Si O O Si Si O O Si O O O O O O Si Si O O O O O Si O O O O O Si O O Si Si Si O O O O O Si O Si O O Si O Si O O O O O O Si Si Si O Si O Si O O O O O Si Si Si O O O O O Hf O O O O O Hf O Hf O Hf O O O O Hf O O O O O Hf O Hf Hf O Hf O O Hf Hf O O O O Hf O O Hf O O Hf Hf O Hf Hf O Hf Hf O O O Hf O O O O Hf O Hf O O Hf Hf O O O O O O Ba O Dy O Ba O O O Ba Ba Ba O Ba O O Dy O", "tags": "10001001011011011111001100001111101001110010110010011001110010110010011122221221212122121122222112222121121211221221121211111121211221122211111111111111111111111", "positions_angstrom": [[10.014, 3.662, 13.319], [0.858, 0.258, 6.748], [0.683, 7.931, 6.4], [0.767, 7.976, 8.03], [5.262, 3.015, 11.877], [5.648, 7.048, 6.655], [1.409, 3.101, 6.813], [1.332, 8.526, 14.5], [6.904, 7.275, 5.602], [1.602, 1.319, 12.378], [7.866, 10.092, 11.466], [8.52, 2.298, 8.276], [3.573, 1.847, 10.11], [5.282, 0.372, 11.648], [2.857, 6.079, 8.12], [3.213, 1.632, 12.729], [0.05, 2.83, 14.624], [4.363, 1.771, 11.563], [9.722, 9.221, 12.835], [2.071, 8.763, 10.126], [10.346, 3.455, 6.555], [1.143, 9.414, 5.866], [1.638, 10.254, 12.25], [9.248, 9.173, 11.294], [4.306, 6.373, 5.999], [8.108, 4.556, 7.054], [7.948, 8.412, 7.687], [8.141, 2.042, 5.802], [0.993, 7.416, 12.181], [7.76, 2.637, 9.69], [9.225, 5.281, 11.531], [0.6, 5.995, 9.772], [2.404, 7.928, 11.498], [8.178, 8.204, 6.066], [6.518, 0.04, 10.671], [1.36, 10.481, 8.271], [1.685, 6.778, 5.872], [1.2, 2.221, 11.052], [6.232, 9.328, 9.66], [9.678, 7.028, 14.305], [8.206, 0.493, 6.356], [6.148, 6.028, 7.803], [8.762, 3.99, 12.362], [6.993, 0.261, 7.451], [9.272, 2.268, 15.427], [0.172, 7.994, 13.524], [1.627, 2.932, 8.4], [8.802, 3.104, 6.879], [10.116, 9.692, 10.017], [5.395, 8.51, 7.384], [6.852, 3.969, 9.305], [8.561, 2.853, 11.09], [3.059, 6.596, 10.73], [9.749, 0.4, 6.87], [2.838, 5.842, 6.526], [2.232, 2.751, 9.895], [9.577, 6.248, 10.331], [8.961, 7.657, 10.847], [6.639, 9.308, 8.119], [1.596, 1.596, 6.18], [2.278, 10.215, 17.547], [2.412, 4.269, 6.24], [3.57, 8.285, 12.528], [6.769, 1.399, 9.878], [9.667, 7.594, 5.877], [8.064, 9.692, 5.361], [2.223, 5.762, 9.622], [0.899, 9.18, 9.121], [7.376, 5.182, 8.371], [8.542, 5.963, 9.116], [7.406, 4.128, 13.179], [2.662, 4.292, 10.172], [4.586, 6.572, 22.828], [4.256, 8.322, 24.638], [3.107, 10.072, 24.212], [7.065, 4.822, 24.592], [0.58, 4.618, 21.017], [9.509, 8.325, 24.636], [7.107, 10.075, 22.633], [8.774, 6.595, 19.192], [0.444, 1.322, 23.106], [3.069, 4.924, 20.625], [5.7, 4.821, 23.114], [8.672, 9.385, 19.463], [3.11, 3.072, 24.21], [1.812, 4.827, 24.588], [1.632, 1.103, 17.07], [7.113, 6.566, 22.631], [2.989, 9.452, 16.338], [7.29, 10.284, 20.533], [4.583, 3.072, 22.819], [4.582, 10.075, 22.828], [9.834, 6.576, 22.823], [1.811, 1.322, 24.578], [9.508, 4.827, 24.639], [2.11, 10.12, 20.563], [6.051, 6.536, 18.905], [8.363, 6.572, 24.216], [5.698, 1.324, 23.117], [9.506, 1.318, 24.634], [8.362, 3.073, 24.221], [10.071, 8.132, 17.095], [1.858, 3.076, 22.626], [1.925, 3.043, 20.52], [2.428, 3.03, 17.117], [7.114, 3.073, 22.634], [3.445, 10.256, 18.733], [9.834, 3.076, 22.83], [0.776, 1.301, 20.888], [7.346, 3.111, 20.433], [9.828, 10.072, 22.818], [7.067, 8.322, 24.584], [9.918, 4.831, 19.39], [1.858, 10.069, 22.625], [1.862, 6.572, 22.626], [4.665, 1.443, 19.343], [7.22, 6.38, 20.53], [4.252, 1.327, 24.638], [4.946, 8.278, 19.063], [3.11, 6.571, 24.214], [8.517, 3.591, 18.591], [5.29, 10.41, 16.494], [2.24, 6.742, 20.474], [7.1, 0.689, 16.346], [3.445, 6.923, 18.762], [1.151, 9.636, 18.643], [0.449, 4.826, 23.111], [1.125, 3.585, 15.602], [1.815, 8.324, 24.583], [3.282, 2.936, 19.007], [0.73, 8.347, 20.925], [8.361, 10.072, 24.214], [7.064, 1.326, 24.593], [10.133, 8.143, 19.014], [6.246, 8.293, 20.852], [4.254, 4.818, 24.633], [0.448, 8.326, 23.108], [5.696, 8.323, 23.114], [5.93, 3.048, 18.958], [5.926, 10.295, 19.035], [5.941, 4.838, 20.955], [3.384, 8.488, 20.697], [8.399, 1.428, 20.326], [3.285, 1.278, 20.826], [5.454, 5.333, 11.715], [8.492, 4.752, 20.883], [3.034, 9.804, 13.956], [5.52, 8.522, 17.151], [9.62, 1.198, 17.972], [0.87, 1.65, 13.794], [5.124, 10.346, 14.571], [0.84, 6.396, 19.0], [1.792, 6.766, 16.36], [7.997, 7.65, 16.091], [6.854, 3.213, 16.586], [3.612, 4.59, 16.923], [7.416, 1.099, 13.783], [5.943, 1.43, 21.018], [4.379, 1.651, 17.091], [4.489, 4.909, 18.98], [0.887, 3.456, 18.626]]}, "structure_after_r2SCAN": {"cell_angstrom": [10.5, 10.5, 30.0], "elements": "O Si Si O O Si Si O O Si O O O O O O Si Si O O O O O Si O O O O O Si O O Si Si Si O O O O O Si O Si O O Si O Si O O O O O O Si Si Si O Si O Si O O O O O Si Si Si O O O O O Hf O O O O O Hf O Hf O Hf O O O O Hf O O O O O Hf O Hf Hf O Hf O O Hf Hf O O O O Hf O O Hf O O Hf Hf O Hf Hf O Hf Hf O O O Hf O O O O Hf O Hf O O Hf Hf O O O O O O Ba O Dy O Ba O O O Ba Ba Ba O Ba O O Dy O", "tags": "10001001011011011111001100001111101001110010110010011001110010110010011122221221212122121122222112222121121211221221121211111121211221122211111111111111111111111", "positions_angstrom": [[10.376, 3.877, 13.059], [0.858, 0.258, 6.748], [0.683, 7.931, 6.4], [0.767, 7.976, 8.03], [5.384, 3.129, 11.699], [5.648, 7.048, 6.655], [1.409, 3.101, 6.813], [1.684, 8.772, 14.352], [6.904, 7.275, 5.602], [1.764, 1.336, 12.296], [7.902, 10.021, 11.509], [8.52, 2.298, 8.276], [3.663, 1.896, 10.032], [5.257, 0.404, 11.585], [2.857, 6.079, 8.12], [3.337, 1.79, 12.671], [0.487, 3.117, 14.399], [4.478, 1.875, 11.477], [9.929, 9.326, 12.786], [2.113, 8.746, 10.066], [10.346, 3.455, 6.555], [1.143, 9.414, 5.866], [1.954, 10.288, 12.13], [9.328, 9.199, 11.292], [4.306, 6.373, 5.999], [8.108, 4.556, 7.054], [7.948, 8.412, 7.687], [8.141, 2.042, 5.802], [1.175, 7.482, 12.185], [7.809, 2.665, 9.705], [8.956, 5.377, 11.536], [0.589, 5.935, 9.833], [2.548, 7.963, 11.436], [8.178, 8.204, 6.066], [6.566, 0.036, 10.724], [1.36, 10.481, 8.271], [1.685, 6.778, 5.872], [1.272, 2.176, 10.976], [6.271, 9.351, 9.668], [10.006, 7.201, 14.367], [8.206, 0.493, 6.356], [6.148, 6.028, 7.803], [8.927, 3.983, 12.337], [6.993, 0.261, 7.451], [9.772, 2.74, 15.37], [0.454, 8.154, 13.527], [1.627, 2.932, 8.4], [8.802, 3.104, 6.879], [10.146, 9.751, 10.007], [5.395, 8.51, 7.384], [6.852, 3.969, 9.305], [8.725, 2.906, 11.025], [3.115, 6.592, 10.674], [9.749, 0.4, 6.87], [2.838, 5.842, 6.526], [2.293, 2.753, 9.854], [9.553, 6.239, 10.332], [9.085, 7.691, 10.844], [6.639, 9.308, 8.119], [1.596, 1.596, 6.18], [2.769, 10.635, 17.246], [2.412, 4.269, 6.24], [3.818, 8.26, 12.373], [6.892, 1.388, 9.952], [9.667, 7.594, 5.877], [8.064, 9.692, 5.361], [2.226, 5.75, 9.622], [0.899, 9.18, 9.121], [7.376, 5.182, 8.371], [8.537, 6.002, 9.092], [7.708, 3.843, 13.343], [2.686, 4.293, 10.161], [5.111, 7.045, 22.511], [4.78, 8.794, 24.322], [3.632, 10.545, 23.896], [7.589, 5.295, 24.276], [1.112, 5.097, 20.693], [10.034, 8.798, 24.319], [7.632, 10.548, 22.316], [9.277, 7.034, 18.813], [0.968, 1.795, 22.79], [3.595, 5.375, 20.286], [6.225, 5.294, 22.798], [9.177, 9.784, 19.324], [3.635, 3.545, 23.894], [2.337, 5.3, 24.272], [2.113, 1.52, 16.796], [7.638, 7.039, 22.314], [3.437, 9.835, 16.034], [7.772, 10.752, 20.251], [5.108, 3.545, 22.503], [5.106, 10.548, 22.512], [10.359, 7.049, 22.506], [2.336, 1.795, 24.262], [10.033, 5.3, 24.323], [2.635, 10.586, 20.264], [6.586, 7.006, 18.58], [8.888, 7.045, 23.899], [6.223, 1.797, 22.801], [10.031, 1.791, 24.318], [8.886, 3.546, 23.904], [10.405, 8.806, 16.848], [2.383, 3.549, 22.31], [2.445, 3.513, 20.18], [3.044, 3.395, 16.744], [7.638, 3.546, 22.318], [3.98, 10.714, 18.379], [10.359, 3.549, 22.514], [1.298, 1.765, 20.547], [7.859, 3.589, 20.095], [10.352, 10.545, 22.501], [7.592, 8.795, 24.268], [10.438, 5.276, 19.073], [2.383, 10.542, 22.309], [2.387, 7.045, 22.31], [5.195, 1.904, 19.026], [7.745, 6.843, 20.22], [4.777, 1.8, 24.322], [5.439, 8.728, 18.809], [3.635, 7.044, 23.897], [9.023, 4.048, 18.305], [5.742, 10.795, 16.189], [2.746, 7.191, 20.166], [7.559, 1.042, 16.14], [3.955, 7.359, 18.461], [1.699, 10.036, 18.367], [0.974, 5.299, 22.795], [1.754, 3.82, 15.129], [2.339, 8.797, 24.266], [3.807, 3.382, 18.662], [1.261, 8.805, 20.629], [8.886, 10.544, 23.898], [7.589, 1.799, 24.277], [10.633, 8.618, 18.73], [6.729, 8.743, 20.562], [4.779, 5.291, 24.317], [0.972, 8.799, 22.791], [6.221, 8.796, 22.798], [6.435, 3.496, 18.604], [6.422, 10.728, 18.742], [6.464, 5.312, 20.616], [3.902, 8.948, 20.385], [8.885, 1.887, 20.036], [3.811, 1.738, 20.496], [5.485, 5.441, 11.676], [9.018, 5.231, 20.573], [3.515, 9.929, 13.711], [5.979, 8.931, 16.878], [10.147, 1.626, 17.773], [0.911, 1.685, 13.632], [5.638, 10.493, 14.301], [1.339, 6.874, 18.676], [2.319, 7.13, 16.205], [8.315, 7.763, 16.256], [7.343, 3.601, 16.121], [4.139, 5.033, 16.566], [8.396, 0.99, 13.825], [6.437, 1.92, 20.697], [4.82, 2.112, 16.661], [5.021, 5.35, 18.655], [1.419, 3.941, 18.291]]}, "notes_on_the_results": {"known_limit": "Where our DFT code holds a lanthanide's 4f shell in the core, it uses pslibrary's PAW files with an added f projector. That projector was set by agreement with VASP, so a repeat in VASP isn't wholly independent. "}, "run_times": ["melt and quench of 2 cells with the learned potential PET-MAD, 64 runs (161 atoms): 2,192 to 5,043 s each on 4 vCPUs (AMD EPYC, Intel Xeon).", "r²SCAN relaxation in our DFT code, 128 runs (161 atoms): 113 to 1,314 s each on 16 vCPUs (AMD EPYC, Intel Xeon).", "HSE06 single point in our DFT code, 4 runs (161 atoms): 537 to 1,134 s each on 16 vCPUs (AMD EPYC, Intel Xeon)."]}